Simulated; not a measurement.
{"formula": "RaCu2S2", "space_group": "I4/mmm", "property": "refractive index and optical absorption", "method": {"name": "r²SCAN by independent particles, moved to HSE06's gap, without excitons, local fields, phonons or spin–orbit coupling", "program": "dft", "known_error": "In our tests on 54 crystals with direct gaps over 1.2 eV, it missed the refractive index measured below the gap by 3% on average, while Abbe numbers were about a quarter too high, and absorption near the edge was often only half the measured."}, "notes": ["The onsets share the error of HSE06's gap. In our tests on 80 compounds of Cu or Ag, HSE06 missed the measured gap by 0.35 eV on average, and was usually too narrow.", "The remaining notes are on the crystal's structure and ground state.", "Nearly all the compounds of Ra from which the hull is built are copies of like elements' compounds, so a missing competing phase is likelier than usual.", "r²SCAN puts Cu's and Ag's filled d levels too high, so such a compound's gap is typically 0.6 to 1.1 eV too narrow, and can close."], "caution": "Some of these results are doubtful; see the notes after them.", "values": {"refractive_index_at_long_wavelengths": 2.68, "electronic_permittivity": 7.2, "refractive_index_at_589_nm": 2.87, "refractive_index_at_589_nm_by_polarisation": {"across c": 2.82, "along c": 2.96}, "birefringence_at_long_wavelengths": 0.049, "birefringence_at_589_nm": 0.134, "abbe_number": null, "onset_of_direct_absorption_at_1_per_μm_eV": 1.67, "onset_above_band_gap_eV": 0.01, "onset_of_direct_absorption_at_10_per_μm_eV": 2.8, "direct_absorption_at_589_nm_per_μm": 3.5, "efficiency_of_an_ideal_solar_cell_0.5_μm_thick_by_direct_absorption_percent": 28.7}, "structure": {"cell": {"a": 3.95, "c": 12.789}, "sites": [["Ra", "2a", 0, 0, 0], ["Cu", "4d", 0, 0.5, 0.25], ["S", "4e", 0, 0, 0.3561]], "relaxed_in": "r²SCAN", "starting_structure": "a guess, made by putting other elements into another crystal's structure, with its cell estimated from like compounds, by learned potentials and a fit to DFT's volumes"}, "ground_state": {"method": "r²SCAN", "program": "dft", "energy_above_hull_meV_per_atom": 36, "magnetic_order": "none"}, "notes_on_the_results": {"notes": ["Every transition is moved up by 0.70 eV, which makes the least direct gap 1.67 eV, as in HSE06. That is also its band gap.", "The transition across r²SCAN's least direct gap, at Γ, is allowed: its Kane energy 2|p|²/m is 1.37 eV, as a mean over polarisations (2.1 across c and 0.00 along c). That is summed over the 2 transitions within about 0.03 eV of the lowest.", "Some polarisation reaches 1 per μm at 1.67 eV, and at 2.27 eV all of them do, a spread of 0.61 eV. By axis, it is first reached at 1.67 eV across c and 2.27 eV along c.", "Up to 9 eV, the mean ε₂, smoothed by 0.1 eV, has peaks of 1.2 at 1.9 eV, 6.9 at 5.4 eV, 7.8 at 6.5 eV and 8.9 at 8.1 eV.", "Light of 589 nm lies above the direct gap, so the index there is the real part of a complex one, which we haven't tested and which can change fast with the wavelength. The mean index rises by 0.1443 from 656 to 486 nm, for an Abbe number of 12.9, which doesn't count, since the crystal absorbs at or near those wavelengths.", "Sunlight (AM1.5G) offers 23.5 mA/cm² above the band gap of 1.67 eV, of which a film 500 nm thick on a mirror, with no reflection at its front, absorbs 22.8. With only the radiative loss of a perfect absorber with that gap, a film's efficiency would be 28.7%.", "The remaining notes are on the crystal's structure and ground state.", "Another structure of this formula, one built by analogy with a form of BaCu₂S₂, in space group Pnma, lies 6 meV per atom below the crystal."]}, "run_times": {"this_property": ["HSE06 single point with band energies (5 atoms, 147 k-points, bands at 3 k-points): 18 s on 16 vCPUs (Intel Xeon).", "r²SCAN single point with independent-particle optics, 2 runs (5 atoms, 400 k-points): 16 s (1 k-point for the optics, 13 empty bands) and 6.2 min (25 empty bands, k·p interpolation between the k-points) on 4 vCPUs (Intel Xeon).", "Together these used 31 vCPU-minutes."]}}